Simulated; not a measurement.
{"material": "amorphous Ge₂₉Se₃₈Te₃₃", "family": "selector and phase-change alloys", "design": {"base": "Ge", "second": "Te", "second_percent": 33, "third": "Se", "third_percent": 38, "fourth": null, "fourth_percent": 0}, "nominal_atomic_percent": {"Ge": 29.0, "Se": 38.0, "Te": 33.0}, "method": "One cell of this glass, which learned potentials quenched from the melt and DFT then relaxed. One cell's values scatter about the glass's. The melts were cooled under a load, which was chosen to bring six trial glasses near their measured densities. So fast a quench leaves more disorder than a real glass has, and the composition may really crystallise or unmix. VASP then calculated the cells in r²SCAN+rVV10 at one k-point, without spin. A cell counts as relaxed if no force is over 0.15 eV/Å. A learned potential proposes how the ions follow a strain or a field, and directions in which it slides are pinned. That can leave one cell's modulus a fifth too high. The moduli are Voigt's averages, an upper bound. Neighbours are counted within 0.4 Å of the sum of their covalent radii but not across four-membered rings, and their means are over the atoms. The mean bond length averages each kind of bond's median. The formation energy is from the elements' crystals and molecules, whose runs had their own cutoff and k-meshes, with no correction. The electrons' responses are plain r²SCAN's. The spectrum is of independent electrons on a finer mesh, with the empty bands raised by HSE06's shift. Tauc's line is fitted where α is 100,000 to 400,000 per cm. The index is at 1550 nm, from that spectrum alone. The index leaves out the defects' absorption, below the Tauc gap or under 0.25 eV in r²SCAN. A nearly gapless cell's index can be a fifth from the others'.", "check_against_measurements": {"summary": "Against measurements on chalcogenide films and glasses, this method's mean error, and its root-mean-square error in a change, were: density 3% low and 4% (32 cases, and 1 with no value); Young's modulus 14% low and 20% (32 cases); index 7% high and 11% (18 cases); dielectric constant κ 4% high and 24% (8 cases, and 2 with no value); Tauc gap 22% low and 29% (27 cases). Over amorphous materials of all sorts, they were 1% high and 2% for 50 bond lengths, and 1% high and 13% for 53 coordination numbers. Between like materials the Tauc gap did no better than predicting no change. There were too few cases to judge dielectric constant κ. No formation energy or thermal conductivity was compared.", "properties": {"density": {"bar": "met", "least_change_taken_as_resolved": "10%"}, "Young's modulus": {"bar": "missed, with an error in a change of 20%, against a bar of 13% and 44% for predicting no change", "least_change_taken_as_resolved": "22%"}, "refractive index": {"bar": "missed, with an error in a change of 11%, against a bar of 3.5% and 22% for predicting no change", "least_change_taken_as_resolved": "13%"}, "mean bond length": {"bar": "missed, with an error in a change of 2.7% among films, against a bar of 2% and 22% for predicting no change", "least_change_taken_as_resolved": "4%"}, "mean coordination number": {"bar": "missed, with an error in a change of 13% (15% among films), against a bar of 10% and 69% for predicting no change", "least_change_taken_as_resolved": "17%"}}, "failed": {"Tauc gap, between like materials": "an error in a change of 29%, against a bar of 9% and 24% for predicting no change"}}, "atoms_in_the_cell": {"Ge": 29, "Se": 38, "Te": 33}, "density_g_per_cm3": 4.712, "youngs_modulus_gpa": 16.121, "mean_coordination": 2.58, "mean_bond_length_angstrom": 2.508, "formation_energy_ev_per_atom": -0.074, "static_dielectric_constant": 12.417, "refractive_index": 3.04, "tauc_gap_ev": 0.916, "bulk_modulus_gpa": 12.439, "shear_modulus_gpa": 6.278, "electronic_dielectric_constant": 8.658, "hse06_gap_between_levels_at_gamma_ev": 1.28, "failures": [], "structure_from_the_learned_potential": {"cubic_cell_side_angstrom": 14.723, "positions_angstrom": {"Ge": [[9.885, 8.984, 13.324], [9.895, 5.466, 12.928], [7.025, 0.241, 11.154], [1.595, 1.548, 6.993], [2.202, 11.472, 14.021], [5.349, 6.935, 10.668], [8.213, 0.699, 3.466], [13.489, 0.074, 8.719], [2.889, 11.132, 10.802], [11.102, 7.656, 3.611], [0.249, 2.378, 11.199], [11.71, 11.368, 11.91], [11.344, 11.435, 8.137], [2.287, 14.611, 12.406], [9.325, 12.005, 4.839], [2.65, 8.291, 1.023], [5.435, 3.084, 7.834], [6.341, 6.483, 7.348], [13.18, 4.263, 13.858], [4.819, 8.422, 3.968], [12.679, 2.298, 1.371], [6.096, 12.26, 2.56], [9.47, 7.142, 6.161], [4.141, 9.268, 8.312], [8.436, 2.705, 12.392], [13.133, 13.08, 5.511], [3.419, 5.863, 12.852], [4.296, 0.637, 3.906], [0.64, 0.613, 3.698]], "Se": [[11.806, 2.323, 13.868], [5.744, 9.215, 10.076], [12.558, 11.748, 14.096], [0.109, 0.911, 13.002], [11.703, 6.076, 14.428], [5.661, 6.661, 12.999], [4.008, 13.022, 3.664], [9.238, 11.951, 7.212], [10.907, 9.343, 9.138], [7.669, 8.412, 6.971], [0.676, 13.172, 4.723], [9.366, 7.397, 11.662], [4.076, 7.171, 7.212], [7.402, 13.496, 4.66], [13.372, 11.206, 6.933], [14.519, 3.813, 1.031], [13.183, 2.208, 9.621], [10.138, 3.881, 11.173], [9.372, 11.041, 12.27], [11.35, 8.531, 5.796], [5.679, 13.215, 12.001], [6.838, 5.514, 9.478], [9.854, 5.46, 7.799], [2.549, 1.692, 2.682], [8.395, 10.018, 3.928], [3.881, 10.259, 12.808], [1.764, 3.575, 8.176], [1.971, 9.621, 9.234], [6.22, 2.052, 3.536], [9.071, 0.403, 12.378], [0.034, 2.237, 5.335], [1.02, 14.312, 8.321], [9.171, 6.285, 3.937], [7.341, 14.382, 8.879], [6.273, 2.469, 11.44], [3.097, 6.204, 10.52], [1.716, 7.202, 13.864], [12.126, 0.104, 6.786]], "Te": [[14.404, 4.896, 11.707], [0.877, 10.191, 1.224], [6.305, 4.543, 5.679], [0.785, 12.256, 11.872], [10.267, 9.76, 2.1], [6.124, 14.159, 0.539], [2.951, 6.535, 3.019], [11.588, 13.292, 10.078], [13.735, 14.706, 1.781], [2.981, 3.399, 13.613], [10.934, 3.584, 2.819], [0.103, 8.306, 4.345], [11.981, 4.594, 6.772], [8.852, 0.065, 1.069], [7.841, 1.869, 7.693], [13.599, 6.37, 8.197], [4.102, 0.846, 6.544], [9.982, 2.054, 4.851], [5.274, 5.685, 1.627], [4.628, 11.218, 6.66], [2.714, 2.436, 10.269], [4.549, 12.816, 9.652], [0.853, 6.562, 6.396], [8.349, 8.388, 0.598], [8.258, 4.224, 14.483], [4.94, 3.046, 0.831], [4.963, 9.421, 1.327], [2.844, 13.781, 0.242], [2.885, 10.107, 4.805], [12.367, 9.149, 14.429], [12.921, 9.373, 10.663], [13.297, 6.573, 2.778], [11.403, 12.917, 3.528]]}}, "structure_relaxed_by_dft": {"cubic_cell_side_angstrom": 14.863, "positions_angstrom": {"Ge": [[9.621, 8.924, 13.77], [10.045, 5.441, 13.082], [7.03, 0.222, 11.199], [1.796, 1.584, 6.982], [2.241, 11.579, 14.197], [5.374, 6.964, 10.807], [8.312, 0.743, 3.303], [13.695, 0.111, 8.496], [2.842, 11.162, 10.975], [11.207, 7.798, 3.865], [0.353, 2.35, 11.068], [10.851, 11.787, 12.152], [11.582, 11.826, 8.276], [2.233, 14.614, 12.398], [9.499, 12.123, 4.886], [2.733, 8.386, 1.023], [5.688, 3.02, 7.878], [6.366, 6.545, 7.479], [13.376, 4.209, 13.875], [4.88, 8.564, 3.932], [12.847, 2.399, 1.395], [6.292, 12.444, 2.381], [9.576, 7.251, 6.44], [4.138, 9.309, 8.447], [8.51, 2.697, 12.485], [13.362, 13.149, 5.443], [3.447, 5.899, 12.996], [4.409, 0.606, 3.845], [0.738, 0.615, 3.716]], "Se": [[11.974, 2.287, 14.019], [5.744, 9.256, 10.216], [12.092, 11.945, 14.318], [0.122, 0.928, 12.914], [11.986, 6.104, 14.331], [5.715, 6.635, 13.127], [4.221, 13.131, 3.585], [9.587, 12.61, 7.183], [10.759, 9.818, 9.214], [7.703, 8.481, 7.18], [0.753, 13.232, 4.587], [9.252, 7.393, 12.004], [4.091, 7.209, 7.334], [7.601, 13.644, 4.514], [13.581, 11.397, 7.014], [14.675, 3.903, 0.979], [13.536, 2.315, 9.381], [10.211, 3.889, 11.286], [8.683, 10.902, 13.031], [11.456, 8.672, 6.056], [5.679, 13.33, 12.064], [6.856, 5.545, 9.595], [10.014, 5.553, 8.052], [2.647, 1.657, 2.631], [8.367, 10.135, 4.227], [3.926, 10.37, 12.967], [2.108, 3.599, 8.187], [1.968, 9.639, 9.39], [6.297, 2.065, 3.483], [9.142, 0.396, 12.315], [0.299, 2.35, 5.311], [1.141, 14.489, 8.197], [9.325, 6.361, 4.221], [7.259, 14.518, 8.917], [6.328, 2.478, 11.55], [3.127, 6.227, 10.654], [1.784, 7.307, 14.005], [12.5, 0.235, 6.414]], "Te": [[14.619, 4.845, 11.728], [0.976, 10.302, 1.28], [6.458, 4.623, 5.791], [0.707, 12.198, 12.1], [10.147, 9.76, 2.275], [6.165, 14.404, 0.448], [3.015, 6.621, 3.034], [12.155, 13.607, 10.114], [13.843, 0.092, 1.885], [2.891, 3.48, 13.82], [11.244, 3.696, 2.972], [0.128, 8.377, 4.404], [12.104, 4.68, 6.966], [8.906, 0.131, 0.895], [8.082, 1.802, 7.814], [13.851, 6.4, 8.279], [4.279, 0.815, 6.487], [10.1, 1.962, 4.728], [5.3, 5.721, 1.622], [4.618, 11.265, 6.801], [2.872, 2.403, 10.302], [4.454, 12.863, 9.774], [0.811, 6.464, 6.307], [8.599, 7.784, 1.052], [8.463, 4.137, 14.666], [4.933, 3.108, 0.806], [5.065, 9.474, 1.263], [2.815, 13.944, 0.171], [2.943, 10.207, 4.86], [12.148, 9.425, 14.66], [12.309, 9.694, 11.219], [13.343, 6.837, 2.767], [11.642, 12.586, 3.466]]}}, "run_times": ["melt and quench on a learned NEP in LAMMPS, and an anneal on PET-MAD-S 1.6, 6 runs (100 atoms): 903 to 1,177 s each on 4 vCPUs (AMD EPYC).", "r²SCAN+rVV10 relaxation in VASP, 6 runs (100 atoms): 433 to 1,400 s each on 16 vCPUs (AMD EPYC, Intel Xeon).", "r²SCAN response to a field in VASP, 4 runs (100 atoms): 3,098 to 6,825 s each on 16 vCPUs (AMD EPYC, Intel Xeon).", "r²SCAN+rVV10 force constants in VASP, 2 runs (100 atoms): 375 to 808 s each on 16 vCPUs (AMD EPYC).", "r²SCAN+rVV10 elastic constants in VASP, 6 runs (100 atoms): 891 to 2,380 s each on 16 vCPUs (AMD EPYC).", "HSE06 levels in VASP, 4 runs (100 atoms): 205 to 265 s each on 16 vCPUs (AMD EPYC, Intel Xeon).", "r²SCAN optical spectrum in VASP, 4 runs (100 atoms): 709 to 1,191 s each on 16 vCPUs (AMD EPYC)."]}